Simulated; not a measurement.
{"material": "amorphous SiO₂/largely crystalline HfO₂ with an oxide layer of 50% Tb and 50% Tm", "family": "dipole layers between amorphous silica and largely crystalline hafnia", "design": {"dopant": "Tb", "codopant": "Tm", "share": 50}, "added_cations_1e14_per_cm2": {"Tb": 3.63, "Tm": 3.63}, "method": "Learned potentials made this structure. NEP89 quenched the two films, and PET-MAD relaxed them, and then, with every mass set to 25 u, melted the middle of the stack at 5000 K, held it at 3200 K for 4.5 ps, cooled it to 1400 K in 9 ps and then to 100 K, and relaxed it. r²SCAN in our DFT code at 500 eV (PAW, Γ point, dipole correction) then relaxed it for up to 12 steps, towards 0.12 eV/Å. Atoms tagged 0 stayed where the potentials put them, and those tagged 2 moved as one body. The undoped stacks' and crystalline oxides' values were calculated beforehand in our DFT code, with the same PAW files. A threshold shift is the vacuum step of a blank, which is the same stack with a layer of HfO₂, less this stack's. The learned potential is poor for open 4f shells, so it melted Y in place of Tb, and only the DFT relaxation tells the two apart. There Tb is trivalent, with its 4f electrons held in the core, so their levels are left out of the gap. The learned potential is poor for open 4f shells, so it melted Lu in place of Tm, and only the DFT relaxation tells the two apart. There Tm is trivalent, with its 4f electrons held in the core, so their levels are left out of the gap.", "check_against_measurements": "This method missed its check: for six elements, differences between mean shifts were 0.32 V off, where 0.25 was allowed and predicting no change gives 0.44. That supports a large change's direction, and not its size. The other quantities are unchecked. No measured shift was compared for Tb. No measured shift was compared for Tm.", "limits": "There is no silicon channel, gate metal or fixed charge, and the layer was put at the interface by hand. The potentials have no explicit long-range electrostatics. PET-MAD's energies favour large dipoles more than r²SCAN's do, so it probably exaggerates differences between layers. The slab's free faces can set its gap. The melt's height is fixed by an assumed volume for each oxide, which the added thickness mostly repeats.", "note": "This is one small glass. Its step scatters from glass to glass by 0.6 to 1.2 V, depending on the layer, so only the mean of many is a prediction. A state's shares are as our DFT code divides it among the atoms, and another division would give other shares.", "caution": "Some of these results are doubtful; see the notes after them.", "zero_of_the_shifts": "The blank only adds HfO₂ to HfO₂, which should shift nothing, yet its vacuum step lies 0.26 ± 0.05 V from that of the stack with no layer, for an unknown cause. So the zero of these shifts is unsure by about that much, and those from the blank were mostly more negative than the measured ones.", "threshold_shift_of_all_cells_V": {"mean": -0.295, "standard_error": 0.077, "cells": 128, "mean_from_the_stack_with_no_layer": -0.03}, "r2SCAN": {"vacuum_step_hafnia_less_silica_eV": -1.159, "slab_gap_eV": 4.042, "highest_filled_state_shares": {"O": 0.94, "Si": 0.01, "Hf": 0.04, "Tb": 0.01, "Tm": 0.0}, "lowest_empty_state_shares": {"O": 0.39, "Si": 0.0, "Hf": 0.61, "Tb": 0.0, "Tm": 0.0}, "threshold_shift_V": 0.385, "largest_force_left_eV_per_angstrom": 0.118, "dopants": {"Tb": {"effective_coordination_number": 5.1, "oxygen_bond_angstrom": 2.286, "share_of_its_oxygens_on_Si": 0.56, "share_of_its_oxygens_on_Hf": 0.39}, "Tm": {"effective_coordination_number": 6.23, "oxygen_bond_angstrom": 2.225, "share_of_its_oxygens_on_Si": 0.18, "share_of_its_oxygens_on_Hf": 0.82}}, "Si_O_Si_bridges": 42, "oxygens_on_one_Si": 12, "O_O_bonds": 0}, "structure_from_the_learned_potentials": {"cell_angstrom": [10.5, 10.5, 29.0], "elements": "O O O O O O Si O O O O Si O Si O O O O O O Si Si O O O Si O O Si Si O O Si O O O Si Si O O O Si O Si O Si O O O O O Si Si Si O O Si Si O Si O Si O Si O O O Si O O O Si O O O Hf O O O Hf Hf Hf O O O Hf Hf O O O O O O O O O O O Hf O O Hf O Hf O Hf O O Hf Hf O O Hf O O Hf Hf Hf O O O O O Hf Hf Hf O O O O O O Hf O O O Hf Hf O O Hf Hf O O O Tb Tb O O O O Tm O O O Tb O Tm Tm O O O Tb Tm", "tags": "10001101011011010100010001101011110100110100101110011000110110110010001012112222121121221212222111111221211221212112211222212111121221121112221211111111111111111111", "positions_angstrom": [[0.954, 6.442, 12.862], [0.661, 9.747, 8.094], [6.392, 0.08, 5.829], [7.056, 6.276, 7.718], [9.553, 2.112, 11.834], [6.628, 4.467, 9.712], [3.548, 4.322, 8.34], [3.329, 1.646, 11.326], [1.014, 5.761, 5.471], [2.133, 9.71, 10.807], [1.015, 0.395, 13.442], [2.032, 4.522, 5.77], [4.746, 7.857, 9.417], [5.847, 9.032, 9.652], [0.21, 8.219, 5.976], [8.679, 2.013, 9.354], [8.786, 9.761, 6.818], [3.694, 5.446, 9.434], [6.623, 9.384, 8.243], [3.448, 2.837, 8.988], [7.683, 5.137, 8.649], [3.568, 0.045, 11.314], [4.848, 4.446, 7.371], [6.923, 8.059, 5.893], [3.56, 4.6, 5.118], [10.186, 6.485, 9.453], [5.406, 6.214, 11.308], [0.083, 6.417, 7.882], [1.514, 10.357, 9.382], [8.781, 2.547, 7.843], [4.994, 10.122, 10.541], [2.92, 6.949, 11.311], [3.863, 9.195, 14.213], [3.735, 10.099, 12.864], [0.452, 0.403, 5.715], [2.475, 4.3, 11.817], [10.4, 6.648, 6.272], [6.131, 1.59, 6.396], [0.827, 5.757, 10.308], [7.089, 8.468, 10.591], [1.228, 3.154, 5.321], [1.766, 5.781, 11.669], [7.602, 1.926, 6.955], [0.953, 1.858, 6.282], [9.859, 8.038, 9.907], [5.069, 4.354, 5.764], [8.758, 5.783, 9.671], [5.038, 3.611, 11.659], [7.268, 5.051, 12.387], [2.431, 1.623, 6.891], [10.278, 2.245, 7.336], [3.561, 3.08, 12.161], [9.59, 1.286, 10.48], [3.51, 1.493, 8.083], [5.62, 2.829, 5.444], [5.017, 1.381, 7.549], [9.519, 9.728, 15.538], [6.169, 4.708, 11.292], [8.871, 6.285, 5.786], [4.173, 6.665, 10.35], [0.599, 1.088, 9.882], [7.275, 6.494, 6.127], [8.91, 8.127, 12.334], [8.703, 8.72, 10.855], [2.263, 4.556, 7.382], [8.531, 4.134, 7.711], [8.983, 10.298, 10.74], [10.399, 9.663, 6.648], [6.222, 5.468, 5.372], [3.064, 0.186, 8.893], [5.156, 8.226, 14.076], [7.186, 9.444, 6.708], [5.966, 6.575, 18.082], [4.089, 10.038, 23.87], [10.274, 8.246, 17.813], [9.554, 7.779, 19.718], [9.325, 2.391, 21.868], [7.585, 7.597, 23.824], [7.591, 10.04, 23.873], [5.836, 3.638, 23.452], [5.971, 2.398, 19.744], [7.588, 0.98, 22.347], [0.665, 9.028, 20.035], [9.212, 0.808, 18.343], [4.087, 2.345, 23.82], [2.203, 2.437, 19.728], [4.091, 6.225, 22.346], [9.338, 10.361, 22.059], [7.773, 3.54, 19.707], [4.086, 4.788, 23.878], [0.636, 6.499, 20.282], [2.331, 2.384, 21.867], [0.592, 4.784, 23.882], [9.333, 7.638, 21.867], [5.84, 10.362, 22.055], [7.317, 7.044, 15.152], [9.18, 6.126, 18.572], [8.572, 2.621, 14.895], [4.013, 5.496, 18.215], [7.36, 6.433, 20.258], [0.554, 3.614, 20.138], [5.841, 8.89, 23.445], [5.834, 2.388, 21.864], [7.377, 5.125, 18.567], [7.586, 4.789, 23.882], [9.457, 2.348, 19.685], [3.907, 6.43, 16.424], [0.582, 2.342, 23.823], [9.335, 3.639, 23.457], [5.869, 7.86, 19.719], [5.84, 5.109, 22.062], [4.096, 1.446, 20.112], [7.588, 6.228, 22.352], [4.154, 6.513, 20.057], [2.529, 9.052, 17.919], [2.342, 8.887, 23.445], [0.592, 6.222, 22.35], [7.475, 10.38, 18.215], [5.834, 1.143, 18.141], [2.347, 7.634, 21.86], [7.581, 2.346, 23.825], [4.095, 7.595, 23.818], [9.34, 5.112, 22.07], [2.321, 7.941, 19.774], [4.088, 0.976, 22.345], [9.699, 3.74, 16.009], [5.472, 4.07, 18.703], [2.443, 1.186, 18.081], [10.211, 8.25, 15.126], [0.597, 7.593, 23.817], [7.511, 1.089, 20.193], [2.34, 5.106, 22.06], [9.339, 8.891, 23.45], [2.688, 3.993, 18.543], [0.642, 2.749, 14.916], [0.59, 10.034, 23.876], [9.842, 1.609, 13.726], [4.052, 10.407, 18.34], [10.043, 3.239, 17.877], [2.336, 10.358, 22.056], [0.587, 0.974, 22.35], [2.338, 3.638, 23.453], [5.676, 9.11, 17.88], [5.841, 7.637, 21.86], [8.976, 10.339, 14.149], [0.627, 8.618, 13.085], [6.993, 7.105, 13.025], [0.642, 1.132, 20.15], [4.121, 9.146, 19.939], [3.471, 2.69, 13.703], [8.221, 9.453, 16.536], [5.604, 7.727, 16.138], [8.047, 4.871, 16.704], [0.253, 5.603, 16.297], [2.462, 8.369, 14.391], [2.332, 1.321, 14.85], [7.728, 8.874, 19.512], [0.644, 5.07, 18.614], [9.02, 6.926, 16.453], [3.941, 10.155, 15.548], [2.206, 6.536, 18.309], [0.253, 0.102, 16.124], [1.759, 7.438, 16.294], [0.654, 10.324, 18.217]]}, "structure_after_r2SCAN": {"cell_angstrom": [10.5, 10.5, 29.0], "elements": "O O O O O O Si O O O O Si O Si O O O O O O Si Si O O O Si O O Si Si O O Si O O O Si Si O O O Si O Si O Si O O O O O Si Si Si O O Si Si O Si O Si O Si O O O Si O O O Si O O O Hf O O O Hf Hf Hf O O O Hf Hf O O O O O O O O O O O Hf O O Hf O Hf O Hf O O Hf Hf O O Hf O O Hf Hf Hf O O O O O Hf Hf Hf O O O O O O Hf O O O Hf Hf O O Hf Hf O O O Tb Tb O O O O Tm O O O Tb O Tm Tm O O O Tb Tm", "tags": "10001101011011010100010001101011110100110100101110011000110110110010001012112222121121221212222111111221211221212112211222212111121221121112221211111111111111111111", "positions_angstrom": [[0.973, 6.2, 12.857], [0.661, 9.747, 8.094], [6.392, 0.08, 5.829], [7.056, 6.276, 7.718], [9.671, 2.058, 11.818], [6.623, 4.407, 9.643], [3.548, 4.322, 8.34], [3.344, 1.524, 11.293], [1.014, 5.761, 5.471], [2.182, 9.6, 10.764], [1.242, 0.192, 13.31], [2.032, 4.522, 5.77], [4.803, 7.793, 9.503], [5.905, 8.98, 9.655], [0.21, 8.219, 5.976], [8.707, 1.993, 9.351], [8.786, 9.761, 6.818], [3.69, 5.441, 9.431], [6.623, 9.384, 8.243], [3.448, 2.837, 8.988], [7.683, 5.137, 8.649], [3.625, -0.059, 11.268], [4.848, 4.446, 7.371], [6.923, 8.059, 5.893], [3.56, 4.6, 5.118], [10.219, 6.438, 9.452], [5.447, 6.065, 11.323], [0.083, 6.417, 7.882], [1.537, 10.313, 9.374], [8.781, 2.547, 7.843], [5.054, 10.1, 10.48], [2.938, 6.837, 11.361], [4.085, 8.915, 14.048], [3.898, 9.956, 12.799], [0.452, 0.403, 5.715], [2.532, 4.149, 11.765], [10.4, 6.648, 6.272], [6.131, 1.59, 6.396], [0.862, 5.67, 10.276], [7.174, 8.415, 10.553], [1.228, 3.154, 5.321], [1.801, 5.611, 11.646], [7.602, 1.926, 6.955], [0.953, 1.858, 6.282], [9.959, 8.007, 9.889], [5.069, 4.354, 5.764], [8.759, 5.79, 9.675], [5.081, 3.453, 11.578], [7.372, 4.828, 12.271], [2.431, 1.623, 6.891], [10.278, 2.245, 7.336], [3.622, 2.94, 12.125], [9.64, 1.258, 10.452], [3.51, 1.493, 8.083], [5.62, 2.829, 5.444], [5.017, 1.381, 7.549], [9.811, 9.448, 15.411], [6.203, 4.554, 11.239], [8.871, 6.285, 5.786], [4.214, 6.587, 10.406], [0.653, 1.057, 9.874], [7.275, 6.494, 6.127], [9.037, 8.027, 12.26], [8.784, 8.686, 10.823], [2.263, 4.556, 7.382], [8.531, 4.134, 7.711], [9.036, 10.265, 10.712], [10.399, 9.663, 6.648], [6.222, 5.468, 5.372], [3.064, 0.186, 8.893], [5.355, 7.937, 13.84], [7.186, 9.444, 6.708], [6.274, 6.269, 17.882], [4.427, 9.656, 23.694], [10.65, 7.919, 17.654], [9.919, 7.459, 19.56], [9.664, 2.009, 21.693], [7.923, 7.216, 23.649], [7.929, 9.659, 23.697], [6.174, 3.257, 23.277], [6.302, 2.076, 19.569], [7.926, 0.598, 22.172], [1.017, 8.693, 19.899], [9.555, 0.465, 18.205], [4.425, 1.963, 23.644], [2.541, 2.108, 19.552], [4.43, 5.843, 22.171], [9.676, 9.979, 21.883], [8.094, 3.184, 19.502], [4.424, 4.406, 23.702], [0.975, 6.149, 20.11], [2.67, 2.003, 21.692], [0.93, 4.403, 23.707], [9.671, 7.257, 21.691], [6.178, 9.98, 21.88], [7.548, 6.848, 15.03], [9.477, 5.829, 18.418], [8.799, 2.338, 14.818], [4.332, 5.174, 18.005], [7.636, 6.039, 20.092], [0.888, 3.269, 19.957], [6.179, 8.508, 23.269], [6.172, 2.006, 21.689], [7.674, 4.801, 18.395], [7.924, 4.408, 23.706], [9.791, 2.018, 19.515], [4.195, 6.159, 16.24], [0.92, 1.961, 23.647], [9.673, 3.258, 23.281], [6.197, 7.501, 19.561], [6.178, 4.727, 21.887], [4.425, 1.086, 19.943], [7.926, 5.846, 22.177], [4.482, 6.15, 19.876], [2.874, 8.727, 17.793], [2.68, 8.505, 23.27], [0.93, 5.84, 22.174], [7.809, 10.054, 18.122], [6.175, 0.83, 17.985], [2.686, 7.252, 21.685], [7.919, 1.965, 23.65], [4.433, 7.214, 23.642], [9.678, 4.731, 21.894], [2.668, 7.589, 19.611], [4.426, 0.594, 22.169], [9.949, 3.48, 15.87], [5.787, 3.752, 18.552], [2.776, 0.873, 17.896], [10.47, 7.982, 14.967], [0.935, 7.211, 23.641], [7.83, 0.732, 20.028], [2.678, 4.725, 21.884], [9.677, 8.51, 23.274], [3.016, 3.67, 18.373], [0.881, 2.479, 14.81], [0.928, 9.652, 23.7], [10.068, 1.383, 13.634], [4.385, 10.087, 18.223], [10.308, 2.93, 17.713], [2.674, 9.977, 21.881], [0.925, 0.593, 22.174], [2.676, 3.257, 23.277], [6.011, 8.807, 17.793], [6.179, 7.256, 21.685], [9.244, 10.095, 14.052], [0.822, 8.43, 12.904], [7.197, 6.892, 12.914], [0.993, 0.79, 19.969], [4.452, 8.795, 19.819], [3.606, 2.531, 13.662], [8.55, 9.138, 16.435], [5.829, 7.536, 15.98], [8.324, 4.623, 16.523], [0.54, 5.325, 16.163], [2.673, 8.124, 14.201], [2.563, 1.028, 14.777], [8.076, 8.506, 19.376], [0.964, 4.75, 18.428], [9.284, 6.662, 16.303], [4.28, 9.736, 15.456], [2.537, 6.205, 18.134], [0.569, -0.2, 15.985], [2.028, 7.132, 16.119], [1.009, 9.992, 18.081]]}, "notes_on_the_results": {"known_limit": "Where our DFT code holds a lanthanide's 4f shell in the core, it uses pslibrary's PAW files with an added f projector. That projector was set by agreement with VASP, so a repeat in VASP isn't wholly independent. "}, "run_times": ["melt and quench of 2 cells with the learned potential PET-MAD, 64 runs (164 atoms): 1,967 to 5,433 s each on 4 vCPUs (AMD EPYC, Intel Xeon).", "r²SCAN relaxation in our DFT code, 128 runs (164 atoms): 155 to 978 s each on 16 vCPUs (AMD EPYC, Intel Xeon).", "HSE06 single point in our DFT code, 4 runs (164 atoms): 608 to 1,750 s each on 16 vCPUs (AMD EPYC, Intel Xeon)."]}